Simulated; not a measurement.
{"formula": "ZrTi7N8", "space_group": "Fm-3m", "property": "lattice thermal conductivity", "of": {"temperature_K": 600}, "method": {"name": "the phonons' Boltzmann equation with three-phonon, four-phonon and isotope scattering but none by electrons, and wave-like tunnelling between branches, on forces from r²SCAN", "program": "The DFT code, phono3py 4.13 and FourPhonon 1.3, with our own scripts for the force constants", "known_error": "In our test on six metals, against the lattice's part in published calculations that have the electrons' scattering, three came within 15% and three were about 2 to 4 times too high, and four carbides and nitrides that we checked for their high values were 4 to 9 times too high."}, "notes": ["The conductivity is the ordered model's. Scattering by disorder is left out, so the disordered alloy's may be several times lower, above all where it mixes unlike masses.", "The conductivity is a mean over directions, for the perfect lattice as it is at 0 K, whether or not that survives to this temperature.", "The force constants were fitted to the forces in 40 randomly displaced supercells, without the long-range forces of Born charges, which need a gap.", "In r²SCAN the crystal has no gap, or one of under 0.1 eV. Heat that electrons carry, which is most of a good metal's, is left out, and so is their scattering of phonons. In our test, InAs, InSb and black phosphorus, whose calculated gaps are under 0.1 eV, came within 13% of their measured conductivities. Cu, TiC and θ-TaN came within 15% of the lattice's part in published calculations that have that scattering, but W was 4 times as high. Al was about 2 to 3.5 times as high as published even without it. TiN, HfN, TaC and NbC, which were checked for their high values, were 4 to 9 times as high as published lattice parts.", "The strongest bonds set the cubic forces' share, which says little of a loosely held atom.", "The carriers' medians are weighted by the heat that each mode carries, and that of the free path needn't be the product of the other two. These medians follow whichever modes still carry the heat, so more scattering can raise them.", "Branches are counted from the lowest at each wavevector.", "The phonons' mesh has 343 wavevectors, and a listed mode's share of the heat is that of all its equivalent wavevectors together. The modes nearest Γ also stand for the longer waves that the mesh misses, so their shares, and those of the lowest frequencies, depend on the mesh. The four-phonon rates are sampled at random, so the lifetime and share of a mode that is scattered mostly that way can be far off.", "Tunnelling between branches is in the conductivity, and is left out of the shares of the heat and of the medians. Tunnelling isn't calculated again for any figure in grains, with one isotope or without four-phonon scattering.", "The grains' walls are taken to scatter every phonon.", "This cell is nearly made up of copies of a smaller one, whose branches it folds together, so tunnelling's share isn't settled. In our test, on structures that a learned potential relaxed and with its forces, practically pure MgO, Si and AlN in cells of 16 to 64 atoms got 11 to 25% less conductivity than in their own cells, and up to 22% of it counted as tunnelling, against under 1%.", "The heat capacity and the diffusivity too are the vibrations' alone.", "The supercells' electrons are smeared by 0.2 eV, which weakens any anomaly that comes from the Fermi surface.", "Wavevectors q are in the reciprocal axes of the conventional cell."], "caution": "Some of these results are doubtful; see the notes after them.", "structure": {"cell": {"a": 8.569}, "sites": [["Zr", "4a", 0, 0, 0], ["Ti", "4b", 0.5, 0.5, 0.5], ["Ti", "24d", 0, 0.25, 0.25], ["N", "8c", 0.25, 0.25, 0.25], ["N", "24e", 0.2561, 0, 0]], "relaxed_in": "r²SCAN", "starting_structure": "an ordered model of a disordered alloy, made by putting other elements into a structure from the Materials Project or the Crystallography Open Database and relaxing it with the learned potential PET-OMat"}, "values": {"conductivity_W_per_m_K": 14, "isotopically_pure_conductivity_W_per_m_K": 15, "conductivity_in_100_nm_grains_W_per_m_K": 8.5, "lattice_thermal_diffusivity_mm2_per_s": 3.7, "isochoric_heat_capacity_MJ_per_m3_K": 3.89, "heat_carriers": {"median_free_path_nm": 63, "median_speed_km_per_s": 5.1, "median_lifetime_ps": 11, "percent_of_heat_capacity_that_carries_half_the_heat": 0.6}, "frequency_below_which_heat_is_carried_cm-1": {"50%": 129, "90%": 185}, "percent_of_heat_by_frequency_cm-1": {"0 to 75": 16, "75 to 100": 20, "100 to 125": 6, "125 to 150": 28, "150 to 175": 19, "175 to 200": 6, "200 to 225": 3, "over 225": 3}, "percent_of_heat_by_branch": {"1": 29, "2": 21, "3": 35, "4": 3, "5": 1, "6": 2, "7 to 48": 9}, "modes_that_carry_the_most_heat": [{"branch": 3, "at": "q = (1/7, 1/7, 1/7)", "equivalent_wavevectors": 8, "frequency_cm-1": 85, "speed_km_per_s": 8.9, "lifetime_ps": 24, "percent_of_heat": 15.4}, {"branch": 3, "at": "q = (3/7, 1/7, 1/7)", "equivalent_wavevectors": 24, "frequency_cm-1": 161, "speed_km_per_s": 7.3, "lifetime_ps": 8.9, "percent_of_heat": 8.1}, {"branch": 3, "at": "q = (2/7, 2/7, 0)", "equivalent_wavevectors": 12, "frequency_cm-1": 140, "speed_km_per_s": 8.5, "lifetime_ps": 12, "percent_of_heat": 7.6}, {"branch": 1, "at": "q = (2/7, 0, 0)", "equivalent_wavevectors": 6, "frequency_cm-1": 61, "speed_km_per_s": 5.3, "lifetime_ps": 41, "percent_of_heat": 6.5}, {"branch": 2, "at": "q = (2/7, 0, 0)", "equivalent_wavevectors": 6, "frequency_cm-1": 61, "speed_km_per_s": 5.3, "lifetime_ps": 41, "percent_of_heat": 6.5}, {"branch": 1, "at": "q = (4/7, 2/7, 0)", "equivalent_wavevectors": 24, "frequency_cm-1": 128, "speed_km_per_s": 4.5, "lifetime_ps": 18, "percent_of_heat": 5.2}, {"branch": 1, "at": "q = (2/7, 2/7, 0)", "equivalent_wavevectors": 12, "frequency_cm-1": 84, "speed_km_per_s": 5.0, "lifetime_ps": 18, "percent_of_heat": 4.4}, {"branch": 2, "at": "q = (5/7, 1/7, 1/7)", "equivalent_wavevectors": 24, "frequency_cm-1": 146, "speed_km_per_s": 3.9, "lifetime_ps": 14, "percent_of_heat": 3.2}], "heat_capacity_weighted_anharmonic_linewidth_percent_of_frequency": 3.2, "cubic_forces_at_classical_thermal_displacements_percent_of_harmonic": 20, "four_phonon_percent_of_heat_carrying_phonons_scattering": 27, "tunnelling_percent_of_conductivity": null}, "ground_state": {"method": "r²SCAN", "program": "dft", "energy_above_hull_meV_per_atom": 33, "magnetic_order": "none"}, "notes_on_the_results": {"notes": ["Its phonons live so long that scattering by electrons, which is left out, may well dominate. So the conductivity may be several times too high, and fall too fast with temperature.", "The conductivity would be 63% higher without four-phonon scattering, and 1% higher in the relaxation-time approximation. The rise without four-phonon scattering is more than those collisions' share suggests, partly since it rests on modes with little other scattering, which are sampled coarsely.", "Our own correction for the longest sound waves, which phono3py's mesh samples poorly, gives 16% of the conductivity.", "A separate calculation of its harmonic spectrum, by frozen waves, found no imaginary mode at its own wavevectors."]}, "run_times": {"this_property": ["Drawing of randomly displaced supercells: 1 s on 4 vCPUs (AMD EPYC).", "r²SCAN single point, 44 runs: from 19 s (48 atoms, 36 k-points) to 2.0 min (80 atoms, 4×4×4 k-mesh) on 16 vCPUs (AMD EPYC), summing to 29 min.", "phono3py and FourPhonon, phonon Boltzmann transport with three-phonon scattering and randomly sampled four-phonon processes, after a fit of force constants to given forces (16 atoms, 343 three-phonon q-points): 81 s on 16 vCPUs (AMD EPYC).", "Together these used 8.2 vCPU-hours."]}}